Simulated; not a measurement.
{"formula": "TlZn2NpBr8", "space_group": "R-3", "property": "band gap", "method": {"name": "HSE06, without phonons or spin–orbit coupling", "program": "dft", "known_error": "We have no test on such magnets, and in our tests on four magnetic dioxides of actinides HSE06 missed the measured gap by 0.3 eV on average."}, "notes": ["The least direct gap is taken within one spin.", "Spin–orbit coupling, which is left out, splits a partly filled f shell, and may change this gap markedly.", "Coordinates of k are in the reciprocal axes of the conventional cell.", "The remaining notes are on the crystal's structure and ground state.", "A partly filled 5f shell has several states in r²SCAN, and a calculation can end in one that is up to 0.1 eV per atom above the lowest, with another gap and another ranking of the magnetic orders.", "The ground state's moments on neptunium are the spins alone, without the orbital moments that spin–orbit coupling brings. The real moments on neptunium, and their order, may be quite different, or they may vanish.", "r²SCAN puts the filled 5f levels of neptunium too high and the empty ones too low, so the real gap may be much wider than r²SCAN's, as it was by 1.5 to 2 eV in our tests of three dioxides.", "r²SCAN+rVV10 can choose the wrong magnetic order, or give one to a crystal that really has none."], "caution": "The crystal's structure or ground state is in some doubt; see the notes after the results.", "structure": {"cell": {"a": 6.681, "c": 29.16}, "sites": [["Tl", "3a", 0, 0, 0], ["Zn", "6c", 0, 0, 0.2566], ["Np", "3b", 0, 0, 0.5], ["Br", "6c", 0, 0, 0.336], ["Br", "18f", -0.0061, 0.3108, 0.1075]], "relaxed_in": "r²SCAN+rVV10", "starting_structure": "a calculated one from the Alexandria database"}, "values": {"band_gap_eV": 3.8, "gap_type": "indirect, but nearly direct", "valence_top_at": "zone-boundary point k = (0, 0, 1.5)", "conduction_bottom_at": "zone-boundary point k = (0, 0.5, 1)", "least_direct_gap_eV": 3.82, "least_direct_gap_at": "zone-boundary point k = (0.5, 0, 0.5)", "band_gap_with_spin_orbit_eV": null}, "ground_state": {"method": "r²SCAN+rVV10", "program": "dft", "energy_above_hull_meV_per_atom": 73, "band_gap_eV": 1.91, "band_gap_with_spin_orbit_eV": 1.87, "magnetic_order": "ferromagnetic", "kind_of_order_is_decided_in_this_method": false}, "notes_on_the_results": {"notes": ["Both edges belong to the majority spin.", "HSE06 with spin–orbit coupling isn't set up here for magnets. The change that the coupling makes in r²SCAN+rVV10 would leave a gap of 3.75 eV, but what it does to this partly filled shell there needn't hold in HSE06.", "The remaining notes are on the crystal's structure and ground state.", "The magnetic order is undecided, since the lowest states are too close to rank with confidence."]}, "run_times": {"this_property": ["HSE06 single point with band energies, 2 runs (12 atoms, 25 k-points, bands at 3 k-points, spin-polarised): 4.7 to 7.0 min each on 16 vCPUs (Intel Xeon).", "PBEsol+U single point, 2 runs (12 atoms, 16 k-points, spin-polarised): 14 to 46 s each on 4 vCPUs (Intel Xeon).", "PBEsol+U search for the lowest filling of the orbitals (12 atoms, 16 k-points, spin-polarised, light settings): 26 s on 4 vCPUs (Intel Xeon).", "Together these used 3.2 vCPU-hours."]}}